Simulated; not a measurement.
{"formula": "SiO2", "space_group": "P3_221", "property": "point defect", "of": {"defect": "interstitial C"}, "method": {"name": "DD-RSH-CAM supercell at one k-point, with the atoms relaxed from where r²SCAN left them after a search in PBEsol, and corrected for its size", "program": "VASP 6.6.1, with our DFT code for the band gap and the permittivities, and pydefect 0.10.1 for the correction", "known_error": "This sort of defect wasn't checked systematically, but donors' levels deeper than 0.1 eV were 0.4 eV from measured ones on average, and anion vacancies' 0.2 eV; those tests had no relaxation in the hybrid. This method failed a later check on impurities of many sorts, though it would have passed without the cases in Ge. It missed 6 of 24 measured levels, and we allowed at most a fifth. With each missed one put at a band edge, it was off by 19% of the gap on average, and a guess of mid-gap by 28%. That leaves out 82 more, which it hadn't settled or hadn't been run for. Of the 17 in hosts other than Ge it missed 3, and was off by 14%, against that guess's 25%."}, "notes": ["Charges from +4 to −2 were calculated, in a supercell of 72 atoms whose images lie 9.8 Å apart. There, at one mean-value k-point, away from Γ, VASP relaxed 34 defect structures with PBEsol, and then, with r²SCAN, the best at each charge that the defect held. A relaxation stops, often at its first step in the second functional, once it is predicted to gain under 4 meV more in the first or 8 meV in the second, and that gain is counted. One that runs out of steps may have up to 50 meV left. The size correction (after Kumagai and Oba) uses a static permittivity of 4.4 to 4.6 by axis.", "VASP then relaxed the perfect cell and eight of the defect's structures in DD-RSH-CAM, on the same lattice. The perfect cell's atoms moved by up to 0.12 Å, which gained 1.12 eV, and the defect's structures were given the same moves beforehand. The valence-band top is the perfect cell's highest level, moved by r²SCAN's step from its k-point to the true top. The gap of 10.94 eV is DD-RSH-CAM's by our DFT code on r²SCAN's structure, plus the 0.09 eV by which relaxing widened it at the cell's k-point. DD-RSH-CAM's share of exact exchange falls from 100% at short range to 42% at long range, which is the inverse of the crystal's electronic permittivity, and is half way between at 0.3 Å.", "Each charge's spin was chosen at a k-point that splits degenerate levels, and in PBEsol unless another came close there, so a higher one may be the true one. Only its likeliest places were calculated, so a lower one may have been missed. Only the nearest neighbours are listed, so longer bonds may be left out.", "The remaining notes are on the crystal's structure and ground state.", "The gap in r²SCAN is typically 20 to 30% too narrow, by our tests."], "caution": "Some of these results are doubtful; see the notes after them.", "structure": {"cell": {"a": 4.923, "c": 5.418}, "sites": [["Si", "3a", 0.4693, 0, "2/3"], ["O", "6c", 0.1448, 0.7315, 0.5483]], "relaxed_in": "r²SCAN", "starting_structure": "a measured one from the Crystallography Open Database"}, "values": {"stable_charges": null, "transition_levels": null}, "ground_state": {"method": "r²SCAN", "program": "our DFT code", "energy_above_hull_meV_per_atom": 0, "magnetic_order": "none"}, "notes_on_the_results": {"notes": ["The defect's levels aren't settled, since at a charge of +4 the whole cell rearranged. Started from the same rearrangement, the perfect supercell gains nothing that matters in PBEsol, so the rearrangement is the defect's own, and reaches too far for this cell. The study goes on without counting those runs of the defect, so none of the numbers below is settled.", "As the Fermi level rises through the gap, the defect's charge goes from +4 to +2, then 0, then −1, then −2. (+4/+2) lies 1.08 eV above the valence-band top and 9.86 eV below the conduction-band bottom. It takes more than one electron at once (negative U), and there the charge +3 lies 0.93 eV higher. (+2/0) lies 4.91 eV above the valence-band top and 6.03 eV below the conduction-band bottom. It takes more than one electron at once (negative U), and there the charge +1 lies 0.39 eV higher. (0/−1) lies 7.76 eV above the valence-band top and 3.18 eV below the conduction-band bottom. (−1/−2) lies 9.20 eV above the valence-band top and 1.74 eV below the conduction-band bottom.", "Counting from the valence-band top, the study from r²SCAN's energies, in HSE06's gap of 7.8 eV, has (+2/0) at 2.88 eV; (0/−1) at 5.47 eV; (−1/−2) at 6.93 eV. That puts (+2/0) 4.90 eV, (0/−1) 2.31 eV and (−1/−2) 0.85 eV below HSE06's conduction-band bottom.", "At a charge of +2, it has 1 O at 1.10 Å, and one Si atom has moved 1.5 Å away from it. At a charge of 0, it has 1 O at 1.21 Å, and one O atom has moved 1.4 Å away from it. At a charge of +4, it has 4 O at 1.40 Å, and 3 O atoms have moved 0.6 to 0.8 Å towards it. At a charge of −1, with one unpaired electron and 88% of the atoms' spin on one C and one O, it has 1 O at 1.33 Å, and one O atom has moved 1.7 Å off its site. At a charge of −2, it has 1 O at 1.42 Å, and one O atom has moved 1.8 Å off its site.", "The defect's own relaxation in DD-RSH-CAM gained 0.40 eV at +4, 0.36 eV at +3, 0.48 eV at +2, 0.22 eV at +1, 0.20 eV at 0, 0.35 eV at −1 and 0.42 eV at −2.", "At a charge of +2 the defect can capture an electron from the conduction-band bottom, which frees 5.64 eV. Its luminescence isn't settled, since its levels aren't, so these numbers are only for information. The atoms then move, by 9.6 amu^½ Å in mass-weighted distance, and give 2.22 eV to phonons, so the emission peaks at 3.42 eV. Of that relaxation, 0.10 eV is the correction for the cell's size, mostly for the ions' polarisation beyond it. The motion and its forces are only those within the cell. By the forces that set off that motion, the phonons' mean energy is 141 meV, and so the Huang–Rhys factor is 16. That makes the band 1.32 eV wide at half its height in the cold, and 1.32 eV at 300 K. The two states' parabolas cross 1.3 eV up, which is the classical barrier to capture without light. Any error in DD-RSH-CAM's gap passes into these energies. This capture is at the level (+2/+1), 5.30 eV above the valence-band top and 5.64 eV below the conduction-band bottom. That isn't among the levels above, since the state at a charge of +1 misses being stable by 0.39 eV where it comes nearest. In that state, with one unpaired electron and 65% of the atoms' spin on one O, it has 1 O at 1.16 Å, and one O atom has moved 1.3 Å away from it.", "At a charge of +4 at least one starting structure didn't settle, or rearranged the whole cell, and is left out.", "These further numbers aren't settled. Another state at a charge of +4 isn't counted, since the whole cell rearranged before the hybrid's own relaxation. If it is counted, then by DD-RSH-CAM's own states, at +4, +3, +2, +1, 0, −1 and −2, (+4/+2) lies 1.98 eV above the valence-band top.", "No functional gave this defect settled charges or levels, so there are none to compare.", "Across a series of dopants between the atoms in this crystal, r²SCAN and HSE06 agree on the trend of the levels that both give as values. Among 7 dopants, 26 pairs of those levels have the same charges and lie at least 5% of the gap apart in some functional, and both put 26 of these pairs in the same order. That leaves out any level that one of them doesn't settle, on which they may agree less. On whether a dopant can turn positive, negative, both or neither anywhere in the gap, they agree for 8 of the 8 whose stable charges both give. DD-RSH-CAM has too few of those levels to be compared."]}, "run_times": {"this_property": ["Our DFT code, r²SCAN DFPT permittivity and Born charges with their ground state (9 atoms, 5×5×5 k-mesh, further k-points of its own for the field's response): 7 s on 4 vCPUs (AMD EPYC 9R45).", "Our DFT code, RPA@r²SCAN dielectric matrix at one q-point with its ground state (9 atoms, 9 k-points, 1,021 empty bands, 150 eV screening cutoff): 10 s on 16 vCPUs (AMD EPYC).", "Our DFT code, DD-RSH-CAM single point (9 atoms, 4×4×4 k-mesh): 12 s on 16 vCPUs (AMD EPYC).", "Our DFT code, DD-RSH-CAM's screened stand-in single point with band energies (9 atoms, 4×4×4 k-mesh, bands at 3 k-points): 17 s on 16 vCPUs (AMD EPYC).", "Our DFT code, r²SCAN single point (9 atoms, 5×5×5 k-mesh): 3 s on 4 vCPUs (AMD EPYC).", "Our DFT code, HSE06 single point with band energies (9 atoms, 4×4×4 k-mesh, bands at 3 k-points): 11 s on 16 vCPUs (AMD EPYC).", "Our DFT code, r²SCAN single point with band energies (9 atoms, 180 k-points, bands at 4 k-points): 4 s on 4 vCPUs (AMD EPYC).", "Our DFT code, r²SCAN DFPT Γ-point phonons, permittivity and Born charges with their ground state (9 atoms, 5×5×5 k-mesh, further k-points of its own for the field's response): 11 s on 16 vCPUs (AMD EPYC).", "pydefect, finite-size charge corrections, 45 runs: 1 to 4 s each on 4 vCPUs, summing to 1.9 min.", "Its runs, timed or not, include those on the perfect crystal, and the semilocal search for the defect's structures."]}}